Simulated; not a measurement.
{"formula": "LiGaO2", "space_group": "Pna2_1", "property": "the electronic and static permittivities, Born charges and optical vibrations at Γ", "method": {"name": "the dielectric response, starting from the crystal as relaxed in B3LYP", "program": "our DFT code", "run_in": "B3LYP", "by_quantity": ["birefringence: B3LYP, of the electrons alone, at long wavelengths; in size", "refractive index: B3LYP, of the electrons alone, at long wavelengths"], "in_general": "Perturbation theory gives the electronic permittivity and, except in most magnets, the Born charges. Where it can't take the ground state's functional, another stands in. Harmonic vibrations give the ions' part. Against measurements, r²SCAN's electronic permittivity was typically 5% off (HSE06's 2%), at worst 31% high or 66% low, and the top frequency 3%. Across 120 crystals, r²SCAN's static permittivity was typically 4% off below 20, and 21% above. Our DFT code gives the electrons' response and force constants. A repeat uses VASP. Our own scripts take slopes where runs give only forces or Berry phases, impose symmetry and sum rules, find the modes, and apply Gonze and Lee's formulas.", "caveats": ["Our DFT code calculated the response to a field and the vibrations at Γ by perturbation theory in B3LYP, for the relaxed crystal. The force constants come from a coarser k-mesh than usual, and are corrected by the change that r²SCAN shows between the two. The field's k-mesh was a little too coarse. So the response is corrected by two thirds of the change that r²SCAN shows from that mesh to a converged one, since HSE06's electronic permittivity changed by about that share in our tests."]}, "structure": {"cell": {"a": 5.439, "b": 6.387, "c": 5.061}, "sites": [["Li", "4a", 0.0825, 0.1246, 0], ["Ga", "4a", 0.0827, 0.626, -0.0038], ["O", "4a", 0.0695, 0.6126, 0.6282], ["O", "4a", 0.0921, 0.1381, 0.6052]], "relaxed_in": "B3LYP", "starting_structure": "a measured one from the Crystallography Open Database"}, "values": {"electronic_permittivity": 2.99, "static_permittivity": 6.8, "refractive_index": 1.728, "birefringence": 0.032, "lowest_optical_vibration_at_Γ_in_cm⁻¹": 131, "highest_vibration_at_Γ_without_the_longitudinal_shift_in_cm⁻¹": 708, "highest_vibration_at_Γ_with_the_longitudinal_shift_in_cm⁻¹": 770}, "notes_on_the_results": {"notes": ["Our DFT code calculated the response to a field and the vibrations at Γ by perturbation theory in B3LYP, for the relaxed crystal. The force constants come from a coarser k-mesh than usual, and are corrected by the change that r²SCAN shows between the two. The field's k-mesh was a little too coarse. So the response is corrected by two thirds of the change that r²SCAN shows from that mesh to a converged one, since HSE06's electronic permittivity changed by about that share in our tests. Uncorrected, its mean is 2.98.", "Electronic permittivity ε∞, with the ions held: 3.03 along a, 2.92 along b and 3.01 along c, with a mean of 2.99. Well below the gap and above the vibrations, the mean gives a refractive index of 1.728, and the birefringence is 0.032.", "Born charges in e, as means over directions: Li +1.03, Ga +2.69, O1 −1.86 (principal values −2.43, −1.68 and −1.46), O2 −1.86 (principal values −2.41, −1.69 and −1.48). For a shift and a field along c they are +1.04, +2.75, −2.23 and −1.55.", "Static permittivity, with the ions free and the cell held: 6.81 along a, 6.28 along b and 7.32 along c, with a mean of 6.81. Of the 3.82 that the ions add to the mean, 0.54 comes from the vibration at 507 cm⁻¹ (kinetic energy 77% O and 20% Ga), 0.49 from that at 395 cm⁻¹ (73% Li and 26% O) and 0.45 from that at 383 cm⁻¹ (87% Li). The lowest vibration that adds 0.1 or more is at 301 cm⁻¹ (76% O and 18% Ga), and adds 0.12. The polar vibrations' mean frequency, weighted by what each adds and taken over inverse squares, is 416 cm⁻¹. That leaves out those under 301 cm⁻¹, which together add only 0.08.", "Optical vibrations at Γ, without the longitudinal shift, run from 131 to 708 cm⁻¹, and number 45. The lowest one's kinetic energy is 82% Ga and 18% O, and the highest one's 99% O. With the field that a long polar wave brings, the highest frequency in any direction is 770 cm⁻¹, and that vibration's kinetic energy is 78% O and 14% Ga."]}, "run_times": {"this_calculation": ["Our DFT code, B3LYP DFPT Γ-point phonons with their ground state (16 atoms, 24 k-points): 7.8 min on 16 vCPUs (AMD EPYC).", "Our DFT code, r²SCAN DFPT Γ-point phonons with their ground state, 2 runs (16 atoms): 63 s (24 k-points) and 1.9 min (54 k-points) on 16 vCPUs (AMD EPYC).", "Our DFT code, B3LYP single point (16 atoms, 3×3×3 k-mesh): 18 s on 16 vCPUs (AMD EPYC).", "Our DFT code, B3LYP DFPT permittivity and Born charges with their ground state (16 atoms, 3×3×3 k-mesh): 4.2 min on 16 vCPUs (AMD EPYC).", "Our DFT code, r²SCAN DFPT permittivity and Born charges with their ground state (16 atoms, 3×3×3 k-mesh): 1.9 min on 4 vCPUs (AMD EPYC).", "Our DFT code, r²SCAN DFPT permittivity and Born charges with their ground state (16 atoms, 54 k-points, 96-point k-mesh for the field's response in a reduced basis): 63 s on 16 vCPUs (AMD EPYC).", "Together these used 4.5 vCPU-hours."]}}